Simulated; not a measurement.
{"formula": "Ni2SnP", "space_group": "Pnma", "property": "electric field gradients and quadrupole couplings", "method": {"name": "r²SCAN", "program": "our DFT code", "known_error": "In our tests on 74 crystals, 83 quadrupole couplings of various elements lay typically 10% from the measured ones, and within 25% four times in five, though small ones can be far off."}, "notes": ["The gradients are for atoms at rest. Vzz is the tensor's principal value of largest size. A coupling is the size of eQVzz/h, for the isotope's tabulated quadrupole moment Q (Stone, IAEA, INDC(NDS)-0833, 2021). A site's number counts its element's sites in the structure's order.", "Spin–orbit coupling is left out, which can move the gradients at and beside Sn. In our tests it moved some heavy elements' by next to nothing, and Bi's in Bi₂Se₃ by over half."], "caution": "Some of these results are doubtful; see the notes after them.", "structure": {"cell": {"a": 12.931, "b": 3.555, "c": 5.046}, "sites": [["Ni", "4c", 0.0795, 0.25, 0.014], ["Ni", "4c", 0.1133, 0.25, 0.5004], ["Sn", "4c", 0.2941, 0.25, 0.2892], ["P", "4c", 0.4577, 0.25, 0.7862]], "relaxed_in": "r²SCAN", "starting_structure": "a calculated one from the Materials Project"}, "values": {"sites": {"Ni1": {"Vzz_1e21_V_per_m2": -2.96, "asymmetry": 0.11, "Vzz_axis": "at 77° to its shortest bond (to P)", "isotope": "61Ni", "quadrupole_coupling_size_MHz": 11.6, "highest_NQR_line_MHz": 5.81}, "Ni2": {"Vzz_1e21_V_per_m2": -2.02, "asymmetry": 0.16, "Vzz_axis": "at 69° to its shortest bond (to P)", "isotope": "61Ni", "quadrupole_coupling_size_MHz": 7.9, "highest_NQR_line_MHz": 3.97}, "Sn": {"Vzz_1e21_V_per_m2": 14.5, "asymmetry": 0.69}, "P": {"Vzz_1e21_V_per_m2": 2.72, "asymmetry": 0.41}}}, "ground_state": {"method": "r²SCAN", "program": "our DFT code", "energy_above_hull_meV_per_atom": 0, "magnetic_order": "none"}, "notes_on_the_results": {"notes": ["By Löwdin's projections, Ni1's d orbitals hold 8.89 electrons, and dxy + dx²−y² − (dxz + dyz)/2 − dz² is −0.05, with z along the axis of Vzz; Ni2's d orbitals hold 8.87 electrons, and dxy + dx²−y² − (dxz + dyz)/2 − dz² is −0.02, with z along the axis of Vzz. These counts move charge from anions to cations, so they compare only between sites with like neighbours, and to about 0.03 electron. A positive imbalance makes Vzz more positive, but uneven p orbitals, which aren't counted, often outweigh it.", "The gradient at Ni1 and Ni2 is less sure than the known error says. In our repeats of gradients over 0.3 × 10²¹ V/m² that passed our other checks, our DFT code's and VASP's sizes differed by over a quarter at 17 of 48 sites of Ni and 12 of 44 of Ir, against 4% of all others.", "At Sn and P, a coarser mesh of k-points may change the gradient by up to a quarter, or by 0.04 × 10²¹ V/m² where it is small."]}, "run_times": {"this_property": ["Our DFT code, r²SCAN single point with electric field gradients, 2 runs (16 atoms): 14 s (384 k-points) and 26 s (840 k-points) on 16 vCPUs (AMD EPYC).", "Our DFT code, r²SCAN single point (16 atoms, 384 k-points): 27 s on 16 vCPUs (AMD EPYC).", "Together these used 18 vCPU-minutes."]}}